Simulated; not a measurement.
{"formula": "Y12Ni5Al", "space_group": "Immm", "property": "orbital make-up of the electronic states", "method": {"name": "r²SCAN, with Löwdin's projections of the states", "program": "our DFT code", "known_error": "In our tests on 61 crystals, our DFT code and VASP agreed within 0.05 eV on a centre and 1 point on a share nine times in ten, but another choice of orbitals often changes a share by 10 to 60% of itself, and typically moves a centre by 0.1 eV, or by 0.3 for an early metal's d and 0.7 for a metal's p."}, "notes": ["Our DFT code projects the states on free atoms' orbitals, made orthogonal by Löwdin's method, and our own script averages over energy, so counts and shares are approximate.", "A shell's centre is the mean energy of the middle 80% of its filled states, over all its element's atoms, and its marks are the means around their 10% and 90% points. Its count includes its share of the bonds, so a formally empty shell has one too.", "Energies are from the Fermi level, and states are counted down to −12 eV, or −17 for Y 4d and Al 3p. A shell may have gaps between its marks, so its centre is a mean and needn't be a level. Weight in a distant band can pull a mark far out, and the centre too.", "Densities of states are of both spins, and are converged to about 5%, except beside narrow peaks and in dips. Those at the Fermi level are averaged over about 0.1 eV, so beside a steep edge they take in its tail.", "The rest of the states lies in shells that aren't named, such as most elements' outer s, or in no orbital, as between the atoms. Most metals' empty p shells aren't projected on, so their neighbours' counts and shares take in part of that weight.", "The d shell of Y is wide enough to take in part of the neighbours' states, so its weight in the filled states and at the Fermi level can be too high."], "values": {"filled_shells": {"Y 4d": {"electrons_per_atom": 2.1, "centre_eV": -1.49, "lower_mark_eV": -3.1, "upper_mark_eV": -0.2}, "Ni 3d": {"electrons_per_atom": 8.9, "centre_eV": -2.04, "lower_mark_eV": -2.7, "upper_mark_eV": -1.3}, "Al 3p": {"electrons_per_atom": 2.7, "centre_eV": -1.46, "lower_mark_eV": -3.0, "upper_mark_eV": -0.4}}, "states_at_the_fermi_level_per_eV_per_atom": 0.93, "mean_states_per_eV_per_atom_in_ranges_from_the_fermi_level": {"−1.5 to 0 eV": 0.9, "−0.3 to 0 eV": 0.82, "0 to 0.3 eV": 0.81, "0 to 1.5 eV": 1.1}, "shares_at_the_fermi_level_percent": {"Y 4d": 66, "Ni 3d": 11, "Al 3p": 3, "the rest": 20}, "states_at_the_fermi_level_per_eV_per_atom_of_its_element": {"Y 4d": 0.93, "Ni 3d": 0.36, "Al 3p": 0.55}}, "structure": {"cell": {"a": 9.364, "b": 9.608, "c": 9.852}, "sites": [["Y", "8l", 0, 0.1902, 0.2118], ["Y", "8m", 0.3042, 0, 0.3249], ["Y", "8n", 0.2974, 0.183, 0], ["Ni", "2a", 0, 0, 0], ["Ni", "4g", 0, 0.3649, 0], ["Ni", "4j", 0.5, 0, 0.1236], ["Al", "2c", 0.5, 0.5, 0]], "relaxed_in": "r²SCAN", "starting_structure": "a calculated one from the Alexandria database"}, "ground_state": {"method": "r²SCAN", "program": "our DFT code", "energy_above_hull_meV_per_atom": 0, "magnetic_order": "none"}, "notes_on_the_results": {"notes": ["Within 1.5 eV of the Fermi level the density of states, per eV and atom and averaged over about 0.1 eV, is highest (1.56) at +1.20 eV. Within 1.5 eV of the Fermi level it is lowest (0.61) at −1.05 eV."]}, "run_times": {"this_property": ["Our DFT code, r²SCAN single point with density of states (18 atoms, 6×6×6 k-mesh, 10×10×10 k-mesh for the density of states): 97 s on 16 vCPUs (AMD EPYC)."]}}